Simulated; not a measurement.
{"title": "H₂O breaking the Si–Ge dimer bond of (*Ge)₂(*GeH)Si(OH), on Si₀.₅Ge₀.₅(100)-(2×1), with one H on each dimer atom, at site 4", "sort": "cleavage of a dimer bond", "process": "chemical etching, by neutral molecules or atoms in a vacuum, with no ions, light or solvent", "equation": "(*Ge)₂(*GeH)Si(OH) + H₂O(g) → (*Ge)₂Si(OH)₂ + *GeH₂", "notation": "A star marks an atom that is bound to the rest of the solid, a dot a dangling bond, and (g) one molecule or atom in the gas.", "surface": "Si₀.₅Ge₀.₅(100)-(2×1), with one H on each dimer atom. On the reacting Si atom, OH took the place of H.", "molecules": ["H₂O, water"], "series": [{"series": "A molecule breaks one of a surface atom's bonds (the etchant: H₂O; the surface: Si₀.₅Ge₀.₅(100)-(2×1), with one H on each dimer atom; the site: 4; the bond: to *GeH (a dimer bond); the atom's end groups: (OH); the atom's bonds to the solid: 3)", "what_changes": "the proton's relay", "here": "none"}, {"series": "A molecule breaks one of a surface atom's bonds (the etchant: H₂O; the proton's relay: none; the surface: Si₀.₅Ge₀.₅(100)-(2×1), with one H on each dimer atom; the site: 4; the atom's end groups: (OH); the atom's bonds to the solid: 3; the kind of bond: one to the solid)", "what_changes": "the bond", "here": "to *GeH (a dimer bond)"}, {"series": "A molecule breaks one of a surface atom's bonds (the etchant: H₂O; the proton's relay: none; the surface: Si₀.₅Ge₀.₅(100)-(2×1), with one H on each dimer atom; the site: 4; the bond: to *GeH (a dimer bond); the atom's bonds to the solid: 3)", "what_changes": "the atom's end groups", "here": "(OH)"}, {"series": "A molecule breaks one of a surface atom's bonds (the etchant: H₂O; the proton's relay: none; the atom's end groups: (OH); the atom's bonds to the solid: 3; the kind of bond: one to the solid)", "what_changes": "the surface and its site, and where an atom has unlike bonds the one that breaks", "here": "Si₀.₅Ge₀.₅(100)-(2×1), with one H on each dimer atom; site 4; (*Ge)₂(*GeH)Si(OH); bond to *GeH (a dimer bond)"}, {"series": "A molecule breaks one of a surface atom's bonds (the etchant: H₂O; the proton's relay: none; the surface: Si₀.₅Ge₀.₅(100)-(2×1), with one H on each dimer atom; the site: 4; the atom's end groups at first: (OH); the kind of bond: one to the solid; the earlier steps' gas: H₂O)", "what_changes": "the number of earlier steps on that atom, and where an atom has unlike bonds the one that breaks", "here": "0, (*Ge)₂(*GeH)Si(OH), bond to *GeH (a dimer bond)"}], "method": {"slab": "The slab was cut from the bulk crystal, with 7 atomic layers and an H-capped back. The lowest 2 layers and their H are held. For this record DFT relaxed all but the 32 held atoms of the slab's 81 (Ge₂₈Si₂₈H₂₄O), in a periodic cell of 11.07 by 11.07 Å at 90° (1.22 nm²) that is 27.5 Å high. The cell's sides and the held atoms' places were set beforehand, with our DFT code, another plane-wave PAW code.", "dft": "Plane-wave PAW DFT in VASP 6.6.1, with a cutoff of 500 eV, a 2×2 mesh of k-points shifted from Γ by 0.5 and 0.5 of a step, Gaussian smearing of 0.01 eV and a dipole correction. Each gas is one molecule in a box, at the same cutoff. The PAW datasets are VASP's Ge_GW, Ge_d, H_GW, O_GW_new and Si, whose projectors are applied in real space on slabs. Of an element's two, the one with the d shell as valence is for its atoms in the bonds that the search named, those that leave, those bound to N, O or F before the step, and a gas's. Structures were converged on r²SCAN+rVV10's own forces, to 0.03 eV/Å unless a doubt says otherwise, by our optimiser, in which a learned potential only chooses the next point. Each energy is then a single point from a fresh start, with its total moment held at a whole number. Where a closed shell on a slab had orbitals that polarise easily, or a narrow gap, a start with opposed moments was tried too, and a triplet if that won, if the gap was narrow or, in r²SCAN+rVV10, if one atom had filled and empty levels close together. A molecule with a small gap was tried at other total moments. Other methods began from r²SCAN+rVV10's moments, and on a slab kept an open shell's total. The lowest state is given, and that search can miss a lower one. The values in HSE06-D3(BJ), rev-vdW-DF2 and RPBE are such single points on r²SCAN+rVV10's structures, and not those methods' own minima or saddles. RPBE has no dispersion term, so can put a state that dispersion binds, as it does a large adsorbed molecule, far too high. Short launches in RPBE start each run, seed its spins, and print the charges of r²SCAN+rVV10's orbitals, which they then hold still. Their energies and forces, of which VASP can warn, aren't used. HSE06's exact exchange is on VASP's coarser grid (PRECFOCK = Fast), which by an estimate puts about 1% of such cases off by 0.02 to 0.05 eV, or over 10% of a small value.", "search": "Paths were searched with the potential PET-MAD (PET-MAD-S 1.6, learned from r²SCAN without spin), with D3(BJ) added. From 1 choice of reacting atoms it relaxed 110 poses with the bonds half made, tried to climb from 16 of them to saddles, and drove the bonds from 10 other starts, and found 24 paths, repeats included. 3 of the lowest paths were then tried in DFT. The record gives one that runs downhill from the gas if there is one, and otherwise the lowest, preferring those without side reactions. Each saddle has a negative curvature in DFT, and was followed down on both sides. A lower path, or another reaction altogether, may exist. Any barrier between the gas and the path's start wasn't searched for in DFT. Beside those counts, a second search from 30 new starts, with another learned potential, offered DFT no further path. The lowest product was also sought by a second search, from new starts. DFT also relaxed an adsorbed form that an earlier search had met on this surface, for this step or another. That gave the adsorbed complex.", "clusters": "A value “on a cluster” is the slab's in HSE06-D3(BJ), plus the named method's less HSE06-D3(BJ)'s on H16Ge5O2Si4, which is cut from each structure around the reacting atoms, with H on its 12 cut bonds. A gas is its own cluster. Those runs are PySCF's, all-electron and scalar-relativistic (X2C), with density fitting and no counterpoise correction. The functionals are in x2c-TZVPPall with added diffuse functions, and the VV10 and rVV10 terms are evaluated on densities that were converged without them. Whatever the cluster leaves out, such as most of a molecule's binding by dispersion, stays the hybrid's. As a test of the cut, the change from r²SCAN+rVV10 to HSE06-D3(BJ) in the barrier differs by 0.01 eV between cluster and slab, or 1% of that value. In six steps of deposition, ωB97M-V's values on a cluster lay a mean 0.07 eV (6%) from its values on the whole slab in our DFT code, mostly binding more, and 0.19 eV (25%) for one adsorption.", "zero_point_terms": "They are harmonic, from the vibrations of 12 atoms at and around the reacting bonds, with all the others held. DFT's are from central differences of 0.03 Å, which soften the turning of an X–H, so that a free H₂'s or HF's reads up to about 200i cm⁻¹. "}, "known_errors": ["Where 17 saddles from the same search were set against experiments, mostly for small molecules on silicon and metals, r²SCAN+rVV10's energy from the gas was off by 0.38 eV on average (70% of their mean size), and too low in 16. Against seven measured activation energies of eliminations from silanes, halodisilanes and germanes in the gas, r²SCAN+rVV10 with zero-point terms was off by 0.18 eV on average (8%), and missed our mark on the changes between like reactions (0.28 eV off, or about 100% of their mean size). On those molecules ωB97M-V (7%) and CCSD(T) (5%) met our marks. The highest step of one atom's removal didn't predict the measured activation energies of eight whole etches of Si and SiO₂, and missed our mark. Three of those, all by halogens or their atoms, had a stage for which no path to a stable product was found, and the other five were off by 0.8 eV on average (about 80%). These checks, and any counts of repeated searches, are from calculations in our DFT code, another code. The quickest 26 of 28 steps that were searched afresh in both codes had the same sort of outcome, though in one a search found only a part of the path. Their r²SCAN+rVV10 barriers and other energies differed by a mean 0.018 eV (under 2%), and by at most 0.05 eV but for two reaction energies (0.13 and 0.28 eV), whose searches probably found different products. The other 2 weren't compared.", "In a random 44 steps with a whole barrier, a harder search from another seed moved that by a mean 0.04 eV (3%), and lowered no highest saddle by over 0.05 eV, but in two it found only a barrier 0.3 or 0.5 eV (5 or 48%) higher. Of eight with a partial or stray path, it lowered one by 1.05 eV (75% of those barriers' mean). Of 11 with no barrier, it gave a saddle in one. ", "Energies are electronic ones, extrapolated to no smearing, with no zero-point, thermal or entropy terms and no spin–orbit coupling. They hold for this slab and coverage, and the slab's size wasn't varied for this case."], "doubts": ["The alloy is one random arrangement, with each layer half Ge and every dimer Si–Ge, whereas Ge gathers at a real face."], "reacting_bonds": {"mechanism_searched": "The reacting Si atom gains OH, and the Ge atom from which it parts gains H.", "site_and_mechanism": "directly", "bonds_to_form": ["Si53–O82", "Ge50–H83"], "bonds_to_break": ["O82–H83", "Si53–Ge50"]}, "outcome": "One saddle was found on the path.", "values": [{"quantity": "barrier", "definition": "The energy of the saddle less that of the adsorbed complex. The path itself starts 0.21 eV above the latter, and no barrier between those two was calculated.", "eV": {"r²SCAN+rVV10": 1.23, "HSE06-D3(BJ)": 1.29, "rev-vdW-DF2": 1.19, "RPBE": 1.42, "ωB97M-V on a cluster": 1.26}, "agreement": "The slab's 3 methods with dispersion span 0.10 eV, or 8% of r²SCAN+rVV10's value.", "zero_point_term_to_add_eV": {"r²SCAN+rVV10": -0.02}}, {"quantity": "saddle's energy from the gas", "definition": "The energy of the saddle less that of the reactants apart. It's negative where the saddle lies below the gas's level.", "eV": {"r²SCAN+rVV10": 0.69, "HSE06-D3(BJ)": 0.79, "rev-vdW-DF2": 0.7, "RPBE": 1.26, "ωB97M-V on a cluster": 0.78}, "agreement": "The slab's 3 methods with dispersion agree on the sign, and span 0.10 eV, or 14% of r²SCAN+rVV10's value. RPBE, without dispersion, has the same sign as r²SCAN+rVV10.", "zero_point_term_to_add_eV": {"r²SCAN+rVV10": 0.06}}, {"quantity": "reverse barrier", "definition": "The energy of the saddle less that of the path's end.", "eV": {"r²SCAN+rVV10": 1.69, "HSE06-D3(BJ)": 1.65, "rev-vdW-DF2": 1.54, "RPBE": 1.58, "ωB97M-V on a cluster": 1.82}, "agreement": "The slab's 3 methods with dispersion span 0.15 eV, or 9% of r²SCAN+rVV10's value.", "zero_point_term_to_add_eV": {"r²SCAN+rVV10": 0.06}}, {"quantity": "adsorption energy", "definition": "The energy of the adsorbed complex less that of the reactants apart. It's negative where the gas binds, before it reacts. Only places near the reacting sites were searched.", "eV": {"r²SCAN+rVV10": -0.53, "HSE06-D3(BJ)": -0.5, "rev-vdW-DF2": -0.49, "RPBE": -0.16, "ωB97M-V on a cluster": -0.48}, "agreement": "The slab's 3 methods with dispersion agree on the sign, and span 0.04 eV, or 8% of r²SCAN+rVV10's value. RPBE, without dispersion, has the same sign as r²SCAN+rVV10.", "zero_point_term_to_add_eV": {"r²SCAN+rVV10": 0.08}}, {"quantity": "reaction energy", "definition": "The energy of the path's end less that of the reactants apart. It's negative where the step releases energy. The product is the minimum in which this path ends, and may not be the lowest.", "eV": {"r²SCAN+rVV10": -1.0, "HSE06-D3(BJ)": -0.86, "rev-vdW-DF2": -0.84, "RPBE": -0.31, "ωB97M-V on a cluster": -1.04}, "agreement": "The slab's 3 methods with dispersion agree on the sign, and span 0.16 eV, or 16% of r²SCAN+rVV10's value. RPBE, without dispersion, has the same sign as r²SCAN+rVV10.", "zero_point_term_to_add_eV": {"r²SCAN+rVV10": 0.0}}, {"quantity": "reaction energy to the lowest product found", "definition": "The same equation's energy, to the lowest product of a separate search over sites and conformers, which a learned potential proposed and DFT relaxed. No path to that product was calculated. This case's series take this value. Its route or site: directly. In it Ge50 is bonded to H74, H83, Si47 and Si42; Si53 is bonded to O82, O80, Ge45 and Ge46; O82 is bonded to H84 and Si53; H83 is bonded to Ge50.", "eV": {"r²SCAN+rVV10": -1.06, "HSE06-D3(BJ)": -0.92, "rev-vdW-DF2": -0.9, "RPBE": -0.36}, "agreement": "The slab's 3 methods with dispersion agree on the sign, and span 0.16 eV, or 15% of r²SCAN+rVV10's value. RPBE, without dispersion, has the same sign as r²SCAN+rVV10."}], "rate_constants": {"about": "log₁₀ of rates in s⁻¹ over one saddle at one site, by harmonic transition-state theory. Each takes its method's energies, and r²SCAN+rVV10's quantum vibrations of the atoms that the zero-point terms cover, with those under 50 cm⁻¹ raised to that. The spread is that of the methods with dispersion. It isn't the whole error, since tunnelling, other paths, anharmonic motion and the other atoms' entropy are left out. None is given where a barrier is too low for the theory, or from a molecule that the method binds by under 3kT. They haven't been checked against measurements, and aren't rates of growth or etching.", "tables": [{"of": "From the gas over the saddle. It's for a free site and an ideal gas at 1 Torr, and holds while adsorbed molecules mostly desorb again. None is given where they would mostly fill the site.", "rates": [{"celsius": 25, "log10_per_second": {"r²SCAN+rVV10": -10.2, "HSE06-D3(BJ)": -11.7, "rev-vdW-DF2": -10.3, "RPBE": -19.8, "ωB97M-V on a cluster": -11.7}, "spread_in_decades": 1.5}, {"celsius": 250, "log10_per_second": {"r²SCAN+rVV10": -4.9, "HSE06-D3(BJ)": -5.8, "rev-vdW-DF2": -4.9, "RPBE": -10.4, "ωB97M-V on a cluster": -5.7}, "spread_in_decades": 0.9}, {"celsius": 600, "log10_per_second": {"r²SCAN+rVV10": -1.9, "HSE06-D3(BJ)": -2.5, "rev-vdW-DF2": -2.0, "RPBE": -5.2, "ωB97M-V on a cluster": -2.4}, "spread_in_decades": 0.6}]}, {"of": "From the adsorbed complex over the saddle. The molecule can desorb instead, so this doesn't rank gases by how readily they react.", "rates": [{"celsius": 25, "log10_per_second": {"r²SCAN+rVV10": -8.4, "HSE06-D3(BJ)": -9.5, "rev-vdW-DF2": -7.7, "RPBE": null, "ωB97M-V on a cluster": -9.0}, "spread_in_decades": 1.8}, {"celsius": 250, "log10_per_second": {"r²SCAN+rVV10": 0.2, "HSE06-D3(BJ)": -0.4, "rev-vdW-DF2": 0.6, "RPBE": null, "ωB97M-V on a cluster": -0.1}, "spread_in_decades": 1.0}, {"celsius": 600, "log10_per_second": {"r²SCAN+rVV10": 4.8, "HSE06-D3(BJ)": 4.5, "rev-vdW-DF2": 5.1, "RPBE": null, "ωB97M-V on a cluster": 4.6}, "spread_in_decades": 0.6}]}, {"of": "Backwards from the path's end over the saddle.", "rates": [{"celsius": 25, "log10_per_second": {"r²SCAN+rVV10": -17.1, "HSE06-D3(BJ)": -16.4, "rev-vdW-DF2": -14.6, "RPBE": -15.3, "ωB97M-V on a cluster": -19.3}, "spread_in_decades": 4.7}, {"celsius": 250, "log10_per_second": {"r²SCAN+rVV10": -4.4, "HSE06-D3(BJ)": -4.0, "rev-vdW-DF2": -2.9, "RPBE": -3.3, "ωB97M-V on a cluster": -5.6}, "spread_in_decades": 2.7}, {"celsius": 600, "log10_per_second": {"r²SCAN+rVV10": 2.4, "HSE06-D3(BJ)": 2.6, "rev-vdW-DF2": 3.3, "RPBE": 3.0, "ωB97M-V on a cluster": 1.6}, "spread_in_decades": 1.7}]}]}, "states": {"about": "All of these are r²SCAN+rVV10's, unless a key names another method. An atom's number is its place in the cell, and a bonded neighbour is any atom within about 1.3 times the sum of the covalent radii, which at a saddle can be a mere contact. Energies count from the surface before the step, with any arriving gas far away. An imaginary wavenumber is from DFT's curvature along a direction that the optimiser's model gave, so its size is roughly a lower limit. Stiff vibrations are the harmonic ones above 1300 cm⁻¹, of the atoms around the reacting bonds alone. A slab's gap and edges are those of the whole thin slab at its k-points, surface states and underside included, so they aren't the material's own. Those points omit Γ, so they can overstate even the slab's gap, and serve only to compare states. Where a molecule has no bound empty level, its LUMO is a state of its box. The dipole is the whole cell's, and is positive where its positive end is on top. Bader's charges are left out where their basins were doubtful, and on a slab with covalent bonds between like atoms, where their signs can mislead. Hirshfeld's are on another scale, and are usually several times smaller. ", "in_order": [{"state": "the surface before the step", "is": "a minimum", "lengths_Å": {"Si53–Ge50": 2.46}, "stiff_vibrations_per_cm": [2051, 3811], "bonded_neighbours_Å": {"Ge50": "H74 1.54, Si47 2.40, Si42 2.41, Si53 2.46", "Si53": "O80 1.66, Ge45 2.39, Ge46 2.39, Ge50 2.46"}, "hirshfeld_charges_e": {"Ge50": 0.04, "Si53": 0.18}, "gap_eV": {"r²SCAN+rVV10": 1.64, "HSE06-D3(BJ)": 2.03}, "band_edges_from_the_vacuum_eV": {"r²SCAN+rVV10": {"highest_filled": -4.91, "lowest_empty": -3.27}, "HSE06-D3(BJ)": {"highest_filled": -5.14, "lowest_empty": -3.1}}, "dipole_e_Å": 0.1}, {"state": "the arriving gas", "is": "a molecule of H₂O", "lengths_Å": {"O82–H83": 0.96}, "stiff_vibrations_per_cm": [1629, 3778, 3882], "bonded_neighbours_Å": {"O82": "H83 0.96, H84 0.96", "H83": "O82 0.96"}, "hirshfeld_charges_e": {"O82": -0.31, "H83": 0.15}, "homo_lumo_gap_eV": {"r²SCAN+rVV10": 7.19, "HSE06-D3(BJ)": 7.95}}, {"state": "the adsorbed complex", "is": "a minimum off the path, the lowest that was found with the gas whole, which may lie at another site", "energy_eV": -0.53, "lengths_Å": {"O82–H83": 0.96, "O82–H81": 1.73, "H84–H79": 1.96}, "stiff_vibrations_per_cm": [1590, 2067, 3400, 3699, 3813], "bonded_neighbours_Å": {"H79": "Ge56 1.56", "H81": "O80 0.98", "O82": "H83 0.96, H84 0.97", "H83": "O82 0.96", "H84": "O82 0.97"}, "hirshfeld_charges_e": {"H79": -0.06, "H81": 0.11, "O82": -0.23, "H83": 0.15, "H84": 0.13}, "gap_eV": {"r²SCAN+rVV10": 1.64, "HSE06-D3(BJ)": 2.03}, "dipole_e_Å": -0.13}, {"state": "the path's start", "is": "a minimum", "energy_eV": -0.32, "lengths_Å": {"Si53–O82": 3.45, "Ge50–H83": 4.26, "O82–H83": 0.96, "Si53–Ge50": 2.46}}, {"state": "the saddle", "is": "a saddle", "energy_eV": 0.69, "lengths_Å": {"Si53–O82": 1.88, "Ge50–H83": 2.35, "O82–H83": 0.99, "Si53–Ge50": 3.11}, "angles_deg": {"H83–O82–Si53": 107, "Ge50–Si53–O82": 71, "O82–H83–Ge50": 127, "Si53–Ge50–H83": 49}, "stiff_vibrations_per_cm": [1406, 1932, 3239, 3635, 3725], "bonded_neighbours_Å": {"Ge50": "H74 1.57, Si47 2.39, Si42 2.40", "Si53": "O80 1.68, O82 1.88, Ge46 2.38, Ge45 2.38", "O82": "H84 0.97, H83 0.99, Si53 1.88", "H83": "O82 0.99"}, "hirshfeld_charges_e": {"Ge50": -0.06, "Si53": 0.25, "O82": -0.13, "H83": 0.14}, "gap_eV": {"r²SCAN+rVV10": 1.66, "HSE06-D3(BJ)": 2.05}, "dipole_e_Å": 0.33}, {"state": "the path's end", "is": "a minimum", "energy_eV": -1.0, "lengths_Å": {"Si53–O82": 1.64, "Ge50–H83": 1.52, "O82–H83": 2.51, "Si53–Ge50": 4.28}, "stiff_vibrations_per_cm": [2030, 2142, 3743, 3801], "bonded_neighbours_Å": {"Ge50": "H83 1.52, H74 1.55, Si47 2.39, Si42 2.40", "Si53": "O80 1.64, O82 1.64, Ge46 2.38, Ge45 2.39", "O82": "H84 0.96, Si53 1.64", "H83": "Ge50 1.52"}, "hirshfeld_charges_e": {"Ge50": 0.1, "Si53": 0.3, "O82": -0.28, "H83": -0.06}, "gap_eV": {"r²SCAN+rVV10": 1.67, "HSE06-D3(BJ)": 2.07}, "dipole_e_Å": 0.06}]}, "structures": {"about": "Positions in Å of the reacting groups and the atoms that hold them, with the vacuum along +z. The minima and saddles are r²SCAN+rVV10's. The slab is periodic in its plane, so two bonded atoms may be printed a cell apart.", "the path's start": "Si42 6.99 6.84 13.88; Ge45 9.63 4.23 13.88; Ge46 12.36 6.99 13.91; Si47 9.77 9.61 13.92; Ge50 8.80 7.80 15.14; Si53 10.53 6.06 15.14; H74 8.40 8.19 16.57; O80 10.94 5.56 16.69; O82 8.30 5.64 17.72; H83 7.97 4.80 18.05; H84 9.25 5.50 17.62", "the saddle": "Si42 7.00 6.89 13.87; Ge45 9.62 4.23 13.84; Ge46 12.37 7.03 13.94; Si47 9.74 9.60 13.96; Ge50 8.77 7.81 15.20; Si53 10.97 5.61 15.24; H74 8.04 8.49 16.41; O80 12.01 4.56 16.03; O82 10.31 5.87 16.98; H83 9.43 6.33 16.90; H84 10.30 5.06 17.53", "the path's end": "Si42 6.95 6.87 13.88; Ge45 9.68 4.20 13.87; Ge46 12.39 6.96 13.96; Si47 9.75 9.66 13.96; Ge50 8.06 8.53 15.21; Si53 11.08 5.50 15.32; H74 6.96 9.62 15.32; O80 11.95 4.54 16.33; O82 10.20 6.45 16.33; H83 8.38 8.15 16.65; H84 9.90 6.04 17.14"}, "run_times": ["relaxations with the learned potential PET-MAD and D3(BJ) (81 atoms): 58 s on 8 vCPUs (AMD EPYC).", "search for the step's paths with the learned potential PET-MAD and D3(BJ) (84 atoms): 2,109 s on 16 vCPUs (AMD EPYC).", "starts for a second search with the learned potential PET-MAD and D3(BJ) (84 atoms): 271 s on 8 vCPUs (AMD EPYC).", "searches for saddles and their ends with a learned potential, and not DFT (84 atoms): 91 s on one shared H100.", "search for the lowest product with the learned potential PET-MAD and D3(BJ) (84 atoms): 286 s on 16 vCPUs (AMD EPYC).", "first guesses at the step's saddles with the learned potential PET-MAD and D3(BJ) (84 atoms): 211 s on 16 vCPUs (AMD EPYC).", "relaxations with a learned potential, and not DFT (84 atoms): 29 s on one shared H100.", "checks of the proposed structures with the learned potential PET-MAD and D3(BJ) (84 atoms): 13 s on 8 vCPUs (AMD EPYC).", "single points of a molecule or a capped cluster in HSE06-D3(BJ), ωB97M-V, r²SCAN+rVV10, in a triple-zeta basis, in PySCF, 4 runs (24 to 27 atoms): 265 to 592 s each on 16 vCPUs (AMD EPYC).", "single points of a molecule or a capped cluster in HSE06-D3(BJ), ωB97M-V, r²SCAN+rVV10, in a triple-zeta basis, in PySCF (3 atoms): 12 s on 8 vCPUs (AMD EPYC)."]}